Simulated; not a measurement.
{"formula": "In2O3", "space_group": "Ia-3", "property": "a dopant's or impurity's charge states, levels and formation energy", "of": {"defect": "interstitial Si"}, "series": ["Guests between the atoms in In2O3 (Ia-3)", "Si between the atoms in different crystals"], "results": {"r²SCAN": {"method": {"name": "r²SCAN supercell at one k-point, searched from several starting structures in PBEsol, corrected for its size, and set against HSE06's band edges, with the energies of the states that are stable or nearly so from a larger supercell of 160 atoms", "program": "VASP 6.6.1 for the supercells and the alignment of the band edges, and our DFT code for the host's permittivities, gap in HSE06 and competing phases, with our own scripts for the search, the relaxations and the size correction", "known_error": "As it's run here, against 10 measured levels of interstitials (all in Si or Ge), this method was 0.08 eV off on average, or 7% of the gap (18% at worst), where guessing mid-gap is 27% off. Any that it didn't find in the gap (2) count as at its edge. That passed our mark. The tests of the method as it's run here weren't blind: the calculation, and our rules for which values count, were refined after results on those cases had been seen, though nothing was fitted to them. Formation energies were checked only for 8 interstitial 3d metals in Si, and were 0.43 eV (16%) from measured ones on average, and mostly too low.", "formation_energies": "They are VASP's, all lowered by 0.30 eV, which is our DFT code's difference from it on single points at a charge of +4, each with its own elements. That is because VASP's PAW files here are lighter. The codes' difference can change with the guest's valence and bonds, so at another charge most of that shift may not apply."}, "values": {"host_band_gap_in_HSE06_eV": 2.6, "stable_charges": [4, 3], "further_charges_may_be_stable": true, "transition_levels": [{"charges": "+4/+3", "above_valence_band_eV": null, "below_conduction_band_eV": null}], "formation_energy_with_fermi_level_at_valence_band_top_eV": {"+4": -6.75, "+3": null}, "formation_energy_with_fermi_level_in_mid_gap_eV": -1.54, "growth_for_these_energies": {"favours_the_defect": "most", "chemical_potentials_from_elements_at_0_K_eV": {"Si": -3.03}, "in_equilibrium_with": ["solid InO from Alexandria", "solid In₂Si₂O₇ from the Materials Project"]}}, "bader_charges": {"method": "Bader's partition of r²SCAN's density in our DFT code, on VASP's structures and spins, in units of e. They are usually much smaller than formal charges.", "by_the_cell's_charge": {"+4": {"guest": 3.3, "nearest_neighbours": [{"element": "O", "count": 4, "mean_charge": -1.53, "in_the_perfect_crystal": -1.3}]}}}, "second_code": {"method": "Our DFT code repeated the stable states in r²SCAN as single points on VASP's structures and spins, with its own PAW files and its own energies of the elements. It then searched each for a lower electronic state, with the spin free and the atoms held. The structures, the band edges, any change in a larger supercell and any hydrogen-like estimate are taken from the first calculation, so those aren't checked.", "formation_energy_from_the_elements_in_mid_gap": {"VASP_eV": -4.28, "dft_eV": -4.58, "difference_as_percent": -7.0}, "search_by_charge": {"+4": "It found no state more than 0.05 eV lower."}}}, "HSE06": {"method": {"name": "HSE06 supercell at one k-point, with the atoms relaxed from where r²SCAN left them after a search in PBEsol, and corrected for its size, with r²SCAN's changes of energy in a larger supercell of 160 atoms", "program": "Our DFT code, after the semilocal runs in VASP 6.6.1, with our own scripts for the search, the relaxations and the size correction", "known_error": "As it's run here, against 9 measured levels of interstitials (all in Si or Ge), this method was 0.13 eV off on average, or 12% of the gap (28% at worst), where guessing mid-gap is 26% off. Any that it didn't find in the gap (2) count as at its edge. That missed our pass mark, since it lacked over a fifth of the levels. It gave no value for 1 more. The tests of the method as it's run here weren't blind: the calculation, and our rules for which values count, were refined after results on those cases had been seen, though nothing was fitted to them."}, "values": {"host_band_gap_eV": 2.61, "stable_charges": null, "transition_levels": [{"charges": "+4/+3", "above_valence_band_eV": null, "below_conduction_band_eV": null}, {"charges": "+3/+2", "above_valence_band_eV": null, "below_conduction_band_eV": null}, {"charges": "+2/+1", "above_valence_band_eV": null, "below_conduction_band_eV": null}, {"charges": "+1/0", "above_valence_band_eV": null, "below_conduction_band_eV": null}]}}, "DD-RSH-CAM": {"method": {"name": "DD-RSH-CAM supercell at one k-point, with the atoms relaxed from where r²SCAN left them after a search in PBEsol, and corrected for its size, with r²SCAN's changes of energy in a larger supercell of 160 atoms", "program": "Our DFT code, after the semilocal runs in VASP 6.6.1, with our own scripts for the search, the relaxations and the size correction", "known_error": "As it's run here, against 9 measured levels of interstitials (all in Si or Ge), this method was 0.23 eV off on average, or 20% of the gap (54% at worst), and mostly too high, where guessing mid-gap is 26% off. Any that it didn't find in the gap (2) count as at its edge. That missed our pass mark, since it lacked over a fifth of the levels. It gave no value for 1 more. The tests of the method as it's run here weren't blind: the calculation, and our rules for which values count, were refined after results on those cases had been seen, though nothing was fitted to them."}, "values": {"host_band_gap_eV": 3.68, "stable_charges": null, "transition_levels": [{"charges": "+4/+3", "above_valence_band_eV": null, "below_conduction_band_eV": null}, {"charges": "+3/+2", "above_valence_band_eV": null, "below_conduction_band_eV": null}, {"charges": "+2/+1", "above_valence_band_eV": null, "below_conduction_band_eV": null}, {"charges": "+1/0", "above_valence_band_eV": null, "below_conduction_band_eV": null}]}}}, "agreement": "This defect has settled charges or levels only in r²SCAN, so no other functional confirms them.", "formation_energy_from_the_elements_in_mid_gap": {"about": "The guest comes from its element at 0 K, and any atom that it replaces returns to its own, so no compound limits their chemical potentials. The Fermi level is in the middle of HSE06's gap, and each method has its own lowest charge there. The elements have r²SCAN's structures and magnetic orders in each method, but for weak moments and moves worth under 0.05 eV, and any change that r²SCAN found in a larger supercell is added in each. Unless it's noted otherwise, the r²SCAN and rev-vdW-DF2 values are VASP's, shifted by our DFT code's difference from it on single points in r²SCAN. The HSE06 value comes from the same code and supercells as its levels, with no dispersion forces. The rev-vdW-DF2 value comes from single points in VASP on r²SCAN's structures and spins, at each charge within 0.5 eV of the lowest in r²SCAN. HSE06's and rev-vdW-DF2's formation energies haven't been checked against measurements. The shift of VASP's values is 0.30 eV downwards.", "r²SCAN": {"program": "VASP, shifted towards our DFT code", "charge": 4, "energy_eV": -4.58}, "HSE06": {"program": "our DFT code", "charge": 4, "energy_eV": -4.78, "by_charge_with_fermi_level_at_valence_band_top_eV": {"+4": -9.99}}, "rev-vdW-DF2": {"program": "VASP, shifted towards our DFT code", "charge": 4, "energy_eV": -4.1}, "agreement": {"on_the_sign": "they agree", "spread_eV": 0.68, "spread_as_percent_of_the_mean_size": 15}}, "explaining_quantities": {"about": "These are for the first supercell, and the charges that came out stable, except those whose energy is only an estimate. Each functional relaxes from the last one's structure, and stops once it's predicted to gain under 8 meV more (16 in r²SCAN, after its first step), so distances may be a few hundredths of an Å off its own minimum, or still the last one's. One k-point can split bonds that should be equal, by as much as 6% for a soft centre in a narrow gap, and so a splitting of that size doesn't show a real distortion. A guest's move off its site may be false too. Orbitals are Kohn–Sham ones at the supercell's one k-point, which misses the band edges, and count from that functional's own valence-band top with no correction for the cell's charge, so they aren't transition levels. The nearest atoms needn't all be bonded.", "host_band_edges_on_r²SCAN's_structure_with_the_mean_potentials_aligned": {"r²SCAN": {"valence_band_top_eV": 0.0, "conduction_band_bottom_eV": 1.66}, "HSE06": {"valence_band_top_eV": -0.75, "conduction_band_bottom_eV": 1.85}}, "host_static_permittivity_in_r²SCAN_principal_values": [10.5, 10.5, 10.5], "r²SCAN": {"moments_and_shares": "within VASP's atomic spheres", "by_charge": {"+4": {"nearest_atoms_Å": {"O": [1.63, 1.63, 1.65, 1.65]}, "largest_move_of_a_host_atom_Å": 0.71, "the_cell's_moment_μB": 0, "highest_filled_orbital": {"eV": -0.12, "percent_on_the_guest": 0}, "lowest_empty_orbital": {"eV": 2.3, "percent_on_the_guest": 0}}}}, "HSE06": {"moments_and_shares": "Hirshfeld's and Voronoi's, in our DFT code", "by_charge": {"+4": {"is_settled": false, "nearest_atoms_Å": {"O": [1.61, 1.61, 1.64, 1.64]}, "largest_move_of_a_host_atom_Å": 0.74, "the_cell's_moment_μB": 0, "highest_filled_orbital": {"eV": -0.12, "percent_on_the_guest": 0}, "lowest_empty_orbital": {"eV": 3.27, "percent_on_the_guest": 0}}}}, "DD-RSH-CAM": {"moments_and_shares": "Hirshfeld's and Voronoi's, in our DFT code", "by_charge": {"+4": {"is_settled": false, "nearest_atoms_Å": {"O": [1.6, 1.6, 1.62, 1.62]}, "largest_move_of_a_host_atom_Å": 0.76, "the_cell's_moment_μB": 0, "highest_filled_orbital": {"eV": -0.12, "percent_on_the_guest": 0}, "lowest_empty_orbital": {"eV": 4.38, "percent_on_the_guest": 0}}}}}, "structure": {"host": {"relaxed_in": "r²SCAN", "relaxed_by": "our DFT code", "cell": {"a": 10.157}, "sites": [["In", "8a", 0, 0, 0], ["In", "24d", 0.2839, 0, 0.25], ["O", "48e", 0.0954, 0.1401, 0.6322]], "starting_structure": "a measured one from the Crystallography Open Database"}, "defect_in_r²SCAN": {"supercell_vectors_Å": [[0.0, 0.0, -10.157], [0.0, 10.157, 0.0], [10.157, 0.0, 0.0]], "the_16_nearest_atoms_from_the_guest_by_charge_Å": {"+4": [["O", 0.94, -0.89, -0.98], ["O", 0.95, 0.89, 0.98], ["O", -0.9, -1.02, 0.93], ["O", -0.9, 1.02, -0.93], ["O", -1.83, 1.39, 1.53], ["O", -1.83, -1.4, -1.53], ["In", -2.79, 0.0, 0.0], ["In", 2.8, 0.0, 0.0], ["In", -0.56, -0.14, -2.81], ["In", -0.57, 0.13, 2.81], ["In", -0.53, 2.8, 0.37], ["In", -0.53, -2.8, -0.37], ["O", 0.93, 1.29, -3.51], ["O", 0.93, -1.29, 3.51], ["O", 3.29, 1.34, -1.58], ["O", 3.29, -1.34, 1.58]]}}}, "notes": {"on all the methods": ["Charges from +4 to 0 were calculated, in a supercell of 80 atoms whose images lie 10.2 Å apart. There, at one mean-value k-point, away from Γ, VASP relaxed 34 defect structures with PBEsol, and then, with r²SCAN, the best at each charge that the defect held. A relaxation stops, often at its first step in the second functional, once it is predicted to gain under 4 meV more in the first or 8 meV in the second (16 after its first step), and that gain is counted. One that runs out of steps may have up to 50 meV left. The size correction (after Kumagai and Oba) uses a static permittivity of 10.5. Of the structures in PBEsol, 12 began from random places, at a charge of +4. Where PBEsol left other forms near the best there, the lowest few were relaxed in r²SCAN too. That stage found no clearly lower state that is counted.", "Only its likeliest places and some random ones were calculated, so a lower one may have been missed.", "A guest that takes a host atom's site, and leaves that atom between the others, can count as this defect too, but the search often misses such forms. The values aren't compared with those of the two as separate defects, which may cost less.", "Only the nearest neighbours are listed, so longer bonds may be left out.", "Every value leaves out spin–orbit coupling, which in r²SCAN hardly changes the host's gap.", "The host was relaxed with its symmetry kept. On a coarser k-mesh that both codes took, VASP's gap with the supercell's PAW files differs from our DFT code's in HSE06 by +0.003 eV (+0.1%), and in DD-RSH-CAM by −0.003 eV (−0.1%).", "DD-RSH-CAM's share of exact exchange comes from the electronic permittivity in r²SCAN, and wasn't made self-consistent. Fitted to the screening in the random-phase approximation on r²SCAN's bands, its inverse range is 1.40 Å⁻¹.", "The search can still miss a lower structure. In 91 settled defects of a random sample, twelve further random starting structures at each charge that they held lowered the least energy at some Fermi level by over 0.1 eV in 11, in r²SCAN's first supercell. The median of those falls was 0.4 eV (17% of the gap), and the largest 1.9 eV. Counting unstable charges too, 27 of 424 states fell by over 0.1 eV. This record's values include no such further random structures.", "To scale any error here, 0.1 eV is 3.8% of this crystal's gap in HSE06. The tests and other runs of ours that the methods' notes cite mostly used earlier builds of the programs."], "on r²SCAN": ["Aligned by the mean electrostatic potential, HSE06's valence-band top lies 0.75 eV below r²SCAN's, and its conduction-band bottom 0.19 eV above r²SCAN's, whose gap is 1.66 eV with the supercell's settings. Unless it is said below, a deep level stays put while those edges move, so its depth changes by that edge's shift.", "With r²SCAN, VASP also relaxed the states that are stable or nearly so in a larger supercell, of 160 atoms whose images lie 14.4 Å apart, and corrected them likewise. That changed their energies by 0.00 eV at +4. The results include those changes, while the structures are the first cell's. Any other charge takes the change of the nearest one that was repeated. Counting from the valence-band top, the first cell alone gave (+4/+3) not settled; (+3/+2) not settled; (+2/+1) not settled; (+1/0) not settled.", "The level (+4/+3) isn't settled: at a charge of +3, no state was found that holds its electron, but with a calculated band mass of 0.21 free-electron masses that would be bound too tightly for a hydrogen-like model. It isn't known whether the defect can turn negative.", "At a charge of +4, it has 4 O at 1.64 Å, and 2 O atoms have moved 0.7 Å towards it.", "From its element at 0 K, whatever else that would form, it costs 3.03 eV less.", "These further numbers aren't settled. States at a charge of +3 and +2 aren't counted, since some of the charge is in a band. If they are counted, then by r²SCAN's own states, at +4, +3, +2, +1 and 0, (+4/+3) lies 0.23 eV below the conduction-band bottom, (+3/+2) lies 0.00 eV inside the conduction band, (+1/0) lies 0.73 eV inside the conduction band and (+2/+1) lies 1.78 eV inside the conduction band. A carrier in a wide orbital is counted from its band edge there, and moves with it from r²SCAN to HSE06. The energy of so spread an electron depends on the cell. At its one k-point, the perfect crystal's lowest empty level lies 0.92 eV above the conduction-band bottom.", "Whether a charge more negative than +3 is stable isn't known, since that turns on an energy that this method can't give.", "These numbers aren't settled, and are only for information. With the Fermi level at the valence-band top, the formation energy came out at −4.40 eV or less at a charge of +3, −2.02 eV or less at +2, 0.48 eV or less at +1 and 3.06 eV or less at 0. A bound isn't a run's energy, but that of the next charge with a weakly bound carrier added.", "O₂ is taken as no richer than at 1000 K and 1 bar, and all else is at 0 K. With the Fermi level less than 1.69 eV above the valence-band top its energy is below zero, so it would form until it had pushed the Fermi level back.", "The size correction reaches 3.3 eV in the first supercell, so the energy at a charge of +4 is less sure. HSE06 often makes so wide a gap too narrow, by a few tenths of an eV or, in the widest, by over 2 eV, so levels may lie further from one edge or both than is given, and one just inside the true gap may be missed. The edges' error also passes into the formation energies of charged states, and of those with a shallow or localised carrier.", "The chemical potentials rest on energies at 0 K in r²SCAN, by our DFT code, of the elements, the host and any competing phases, each relaxed within its symmetry and searched for lower magnetic states in small cells. Those phases were picked from lists of known and predicted crystals by earlier calculations and learned potentials' estimates, so one may have been missed. Unmeasured cells that seem to be only the host with a little of the guest weren't counted.", "The potentials depend on a compound of which our lists have no measured structure. If it isn't really so stable, the defect would usually cost less."], "on HSE06": ["Our DFT code then relaxed the perfect cell and four of the defect's structures in HSE06, on the same lattice. The perfect cell's atoms hardly moved. The valence-band top and the gap of 2.61 eV are HSE06's by our DFT code for the crystal's own cell, whose atoms were relaxed likewise, but on a k-mesh and with its symmetry kept. That hardly changed the gap.", "At each structure's end our DFT code searched for a lower electronic state, with the net spin free. The atoms were held in that search, so it can miss a state that is lower only once they have moved. For the states that count it found none more than 0.03 eV lower.", "With r²SCAN, VASP also relaxed the states that are stable or nearly so in a larger supercell, of 160 atoms whose images lie 14.4 Å apart, and corrected them likewise. That changed their energies by 0.00 eV at +4. HSE06 wasn't run in that cell, and its energies at those charges are given the same changes. Any other charge takes the change of the nearest one that was repeated.", "As the Fermi level rises through the gap, the defect's charge seems to go from +4 to +3, then +2, then +1, then 0. (+4/+3) isn't settled: at a charge of +3, no state was found that holds its electron, but with a calculated band mass of 0.21 free-electron masses that would be bound too tightly for a hydrogen-like model. (+3/+2) isn't settled: at a charge of +3, no state was found that holds its electron, but with a calculated band mass of 0.21 free-electron masses that would be bound too tightly for a hydrogen-like model. (+2/+1) isn't settled: at a charge of +2, a further electron may well be held like the one before it, but this method can't show by how much. (+1/0) isn't settled: at a charge of +1, a further electron may well be held like the one before it, but this method can't show by how much. It isn't known whether the defect can turn negative.", "Counting from the valence-band top, the study from r²SCAN's energies, in the same gap, has (+4/+3) not settled; (+3/+2) not settled; (+2/+1) not settled; (+1/0) not settled. Not all of that study's levels are settled.", "At a charge of +4, it has 4 O at 1.61 to 1.64 Å, and 2 O atoms have moved 0.7 Å towards it.", "In HSE06 some of the charge is in a band at a charge of +3, so that state is left out.", "The defect's own relaxation in HSE06 gained 0.04 eV at +4, 0.05 eV at +1 and 0.08 eV at 0.", "These further numbers aren't settled. A state at a charge of +3 isn't counted, since some of the charge is in a band. If it is counted, then by HSE06's own states, at +4, +3, +1 and 0, (+4/+3) lies 0.33 eV below the conduction-band bottom, and (+1/0) lies 0.69 eV inside the conduction band. The energy of so spread an electron depends on the cell. At its one k-point, the perfect crystal's lowest empty level lies 0.93 eV above the conduction-band bottom, and the electron gains up to 0.12 eV by exchange with itself.", "HSE06 often makes so wide a gap too narrow, by a few tenths of an eV or, in the widest, by over 2 eV, so levels may lie further from one edge or both than is given, and one just inside the true gap may be missed."], "on DD-RSH-CAM": ["Our DFT code then relaxed the perfect cell and four of the defect's structures in DD-RSH-CAM, on the same lattice. The perfect cell's atoms moved by up to 0.01 Å, which gained 0.03 eV, and the defect's structures were given the same moves beforehand. The valence-band top and the gap of 3.68 eV are DD-RSH-CAM's by our DFT code for the crystal's own cell, whose atoms were relaxed likewise, but on a k-mesh and with its symmetry kept. That hardly changed the gap. DD-RSH-CAM's share of exact exchange falls from 100% at short range to 23% at long range, which is the inverse of the crystal's electronic permittivity, and is half way between at 0.3 Å.", "At each structure's end our DFT code searched for a lower electronic state, with the net spin free. The atoms were held in that search, so it can miss a state that is lower only once they have moved. For the states that count it found none more than 0.03 eV lower.", "With r²SCAN, VASP also relaxed the states that are stable or nearly so in a larger supercell, of 160 atoms whose images lie 14.4 Å apart, and corrected them likewise. That changed their energies by 0.00 eV at +4. DD-RSH-CAM wasn't run in that cell, and its energies at those charges are given the same changes. Any other charge takes the change of the nearest one that was repeated.", "As the Fermi level rises through the gap, the defect's charge seems to go from +4 to +3, then +2, then +1, then 0. (+4/+3) isn't settled: at a charge of +3, no state was found that holds its electron, but with a calculated band mass of 0.21 free-electron masses that would be bound too tightly for a hydrogen-like model. (+3/+2) isn't settled: at a charge of +3, no state was found that holds its electron, but with a calculated band mass of 0.21 free-electron masses that would be bound too tightly for a hydrogen-like model. (+2/+1) isn't settled: at a charge of +2, a further electron may well be held like the one before it, but this method can't show by how much. (+1/0) isn't settled: at a charge of +1, a further electron may well be held like the one before it, but this method can't show by how much. It isn't known whether the defect can turn negative.", "Counting from the valence-band top, the study from r²SCAN's energies, in HSE06's gap of 2.6 eV, has (+4/+3) not settled; (+3/+2) not settled; (+2/+1) not settled; (+1/0) not settled. Not all of that study's levels are settled.", "At a charge of +4, it has 4 O at 1.60 to 1.62 Å, and 2 O atoms have moved 0.8 Å towards it.", "In DD-RSH-CAM some of the charge is in a band at a charge of +3 and 0, so those are left out.", "The defect's own relaxation in DD-RSH-CAM gained 0.13 eV at +4 and 0.16 eV at +1.", "These further numbers aren't settled. States at a charge of +3 and 0 aren't counted, since some of the charge is in a band. If they are counted, then by DD-RSH-CAM's own states, at +4, +3, +1 and 0, (+4/+3) lies 0.59 eV below the conduction-band bottom, and (+1/0) lies 0.44 eV inside the conduction band. The energy of so spread an electron depends on the cell. At its one k-point, the perfect crystal's lowest empty level lies 0.96 eV above the conduction-band bottom, and the electron gains up to 0.41 eV by exchange with itself.", "In our tests on oxides of Zn, Cd or main-group metals, DD-RSH-CAM's gap was usually wider than the measured one, in nine of them by 0.7 eV on average. So this gap may be too wide, and levels may lie nearer one edge or both than is given."]}, "run_times": ["HSE06 single point, with a search for lower states, in our DFT code (80 atoms): 14 s on one H100.", "HSE06 relaxation, with a search for lower states, in our DFT code (80 atoms): 13 s on one H200.", "HSE06 band edges of the host in our DFT code (40 atoms): 54 s on 16 vCPUs (AMD EPYC).", "HSE06 relaxation of the host's own cell in our DFT code (40 atoms): 105 s on 8 vCPUs (AMD EPYC).", "HSE06 band edges of the host in our DFT code (40 atoms): 225 s on 8 vCPUs (Intel Xeon).", "HSE06 relaxation, with a search for lower states, in our DFT code, 4 runs (81 atoms): 360 to 779 s each on 8 vCPUs (AMD EPYC).", "DD-RSH-CAM single point, with a search for lower states, in our DFT code (80 atoms): 454 s on 8 vCPUs (AMD EPYC).", "DD-RSH-CAM relaxation, with a search for lower states, in our DFT code, 5 runs (80 to 81 atoms): 398 to 2,010 s each on 8 vCPUs (AMD EPYC).", "DD-RSH-CAM band edges of the host in our DFT code (40 atoms): 102 s on 16 vCPUs (AMD EPYC).", "DD-RSH-CAM relaxation of the host's own cell in our DFT code (40 atoms): 226 s on 8 vCPUs (Intel Xeon).", "DD-RSH-CAM band edges of the host in our DFT code (40 atoms): 318 s on 8 vCPUs (AMD EPYC).", "HSE06 single point of a reference in our DFT code (2 atoms): 11 s on 8 vCPUs (AMD EPYC).", "r²SCAN single point, with a search for lower states, in our DFT code, 2 runs (80 to 81 atoms): 42 to 56 s each on 8 vCPUs (AMD EPYC).", "r²SCAN single point of a reference in our DFT code (2 atoms): 3 s on 8 vCPUs (AMD EPYC)."]}